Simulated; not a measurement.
{"formula": "La3PdCu3", "space_group": "Imm2", "property": "magnetic ground state among collinear orders", "method": {"name": "r²SCAN", "program": "dft", "known_error": "On metals with no moment on V to Ni or in an f shell in our tests, it told rightly whether a magnet has a net moment or is an antiferromagnet in 4 of 7, gave moments to 7 of 18 that have no magnetic order, and made weak magnets' moments several times too large. Its competing phases and elements may have used any of our builds. Put on one zero, their energies agreed within 0.13 meV per atom in nine of ten, but about one magnetic run in fifty ended in another state."}, "notes": ["The moments are spins alone, and a site's is that within a sphere whose radius is about 0.4 of its atom's shortest bond.", "A label such as La1 counts that element's sites, in the structure's order."], "caution": "Some of these results are doubtful; see the notes after them.", "values": {"magnetic_order": "antiferromagnetic", "kind_of_order_is_decided_in_this_method": true, "net_moment_μB_per_formula_unit": 0.0, "site_moments_μB": {"La1": [0.09, -0.09], "La2": [0.09, -0.09], "La3": [0.01, -0.01], "Cu1": [0.01, -0.01], "Cu2": [0.01, -0.01]}, "list_of_orders": [{"order": "parallel spins", "energy_meV_per_magnetic_atom": 0}, {"order": "spins opposed in half of the La1–La2 pairs at 3.93 Å, none of the La1–La1 pairs at 3.95 Å and all of the La1–La2 pairs at 7.08 Å", "energy_meV_per_magnetic_atom": 3.2}, {"order": "spins opposed in half of the La1–La2 pairs at 3.93 Å, none of the La1–La1 pairs at 3.95 Å and none of the La1–La2 pairs at 7.08 Å", "energy_meV_per_magnetic_atom": 3.3}]}, "structure": {"cell": {"a": 3.949, "b": 4.344, "c": 19.404}, "sites": [["La", "2a", 0, 0, 0], ["La", "2a", 0, 0, 0.365], ["La", "2b", 0, 0.5, 0.1802], ["Pd", "2b", 0, 0.5, 0.6173], ["Cu", "2a", 0, 0, 0.5422], ["Cu", "2a", 0, 0, 0.8135], ["Cu", "2b", 0, 0.5, 0.7488]], "relaxed_in": "r²SCAN", "starting_structure": "a calculated one from the Alexandria database"}, "ground_state": {"method": "r²SCAN", "program": "dft", "energy_above_hull_meV_per_atom": 39}, "notes_on_the_results": {"notes": ["By their coarse meshes of k-points, the list's energies can be several meV off.", "Spins are parallel out to 6.83 Å, and opposed in all of the La1–La2 pairs at 7.08 Å and in none at 7.30 Å. Each spin is spread over several atoms or lies between them. The spin density's absolute value adds up to 0.81 μB per formula unit, and the moments within atomic spheres, without their signs, to 0.21. The state that counts as parallel spins has a net moment of 0.64 μB per formula unit, though part of that state's own spin density is opposed, so that its absolute value adds up to 0.83. DFT often gives a metal weak moments that the real one lacks, so this one's may not be real.", "This is the lowest state found from 13 collinear starts. The list's distances and energies, per magnetic atom, are from rougher runs with fewer k-points, on the structure relaxed from parallel spins. The order that ends lowest has none of La1–La2 at 3.93 Å, none of La1–La1 at 3.95 Å and all of La1–La2 at 7.08 Å opposed. With the full k-points, and relaxed only where that promised a gain, this state lies 2.1 meV per magnetic atom below parallel spins. Relaxing this order promised next to no gain, so its structure is the one to which the parallel start relaxed. Most of the moment lies outside the spheres of the atoms that count as magnetic, so these energies aren't couplings between those atoms' spins. The list leaves out the starts that lost their opposed spins, or that were compared only on other k-points, and some higher states. On the structure relaxed from parallel spins, this order lies 2.1 meV per magnetic atom below them with the full k-points, and 1.6 below them with a finer mesh. The atoms that count as magnetic here are 2/3 of the La."]}}